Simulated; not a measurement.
{"formula": "C13H10Cl2N2PtS", "space_group": "P-1", "property": "orbital make-up of the electronic states", "method": {"name": "r²SCAN+rVV10, with Löwdin's projections of the states", "program": "our DFT code", "known_error": "In our tests on 61 crystals, our DFT code and VASP agreed within 0.05 eV on a centre and 1 point on a share nine times in ten, but another choice of orbitals often changes a share by 10 to 60% of itself, and typically moves a centre by 0.1 eV, or by 0.3 for an early metal's d and 0.7 for a metal's p."}, "notes": ["Our DFT code projects the states on free atoms' orbitals, made orthogonal by Löwdin's method, and our own script averages over energy, so counts and shares are approximate.", "A shell's centre is the mean energy of the middle 80% of its filled states, over all its element's atoms, and its marks are the means around their 10% and 90% points. Its count includes its share of the bonds, so a formally empty shell has one too.", "What a shell has below the lowest energy that is counted, as in the 2s bands of N, O and F, is left out, so its count can be short.", "Energies are from the valence-band top, and states are counted down to −12 eV. A shell may have gaps between its marks, so its centre is a mean and needn't be a level. Weight in a distant band can pull a mark far out, and the centre too.", "The shares of the highest filled and the lowest empty state are means over any states that are degenerate with them. Those within 0.3 eV can differ, since a flatter band nearby can outweigh that state.", "The rest of the states lies in shells that aren't named, such as most elements' outer s, or in no orbital, as between the atoms. Most metals' empty p shells aren't projected on, so their neighbours' counts and shares take in part of that weight.", "These states are calculated without spin–orbit coupling, which would split Pt 5d."], "caution": "The crystal's structure or ground state is in some doubt; see the notes after the results.", "structure": {"cell": {"a": 7.171, "b": 8.645, "c": 11.03, "alpha": 105.21, "beta": 91.78, "gamma": 97.08}, "sites": [["N", "2i", 0.222, 0.0852, 0.0086], ["N", "2i", 0.2647, 0.9413, 0.9732], ["H", "2i", 0.0817, 0.4432, 0.3649], ["H", "2i", 0.0863, 0.4622, 0.8508], ["H", "2i", 0.1346, 0.3671, 0.1361], ["H", "2i", 0.1851, 0.9712, 0.3872], ["H", "2i", 0.229, 0.3696, 0.9401], ["H", "2i", 0.2818, 0.3657, 0.7835], ["H", "2i", 0.2549, 0.0881, 0.7873], ["H", "2i", 0.3255, 0.9682, 0.5664], ["H", "2i", 0.4098, 0.6909, 0.502], ["H", "2i", 0.4405, 0.5369, 0.6618], ["Pt", "2i", 0.2816, 0.8117, 0.0936], ["C", "2i", 0.1144, 0.3239, 0.3183], ["C", "2i", 0.1309, 0.2101, 0.3856], ["C", "2i", 0.1422, 0.2807, 0.1909], ["C", "2i", 0.1746, 0.0554, 0.3308], ["C", "2i", 0.1874, 0.1266, 0.1341], ["C", "2i", 0.2047, 0.0112, 0.2037], ["C", "2i", 0.2275, 0.436, 0.8688], ["C", "2i", 0.2953, 0.9681, 0.7582], ["C", "2i", 0.3063, 0.8798, 0.847], ["C", "2i", 0.3333, 0.8993, 0.6351], ["C", "2i", 0.3594, 0.7243, 0.8118], ["C", "2i", 0.3817, 0.7432, 0.5992], ["C", "2i", 0.397, 0.6563, 0.6878], ["S", "2i", 0.3913, 0.6198, 0.9287], ["Cl", "2i", 0.0958, 0.2629, 0.5454], ["Cl", "2i", 0.3095, 0.682, 0.2495]], "relaxed_in": "r²SCAN+rVV10", "starting_structure": "a measured one from the Crystallography Open Database"}, "values": {"filled_shells": {"N 2p": {"electrons_per_atom": 3.1, "centre_eV": -5.36, "lower_mark_eV": -9.4, "upper_mark_eV": -1.5}, "H 1s": {"electrons_per_atom": 0.7, "centre_eV": -5.82, "lower_mark_eV": -9.6, "upper_mark_eV": -3.5}, "Pt 5d": {"electrons_per_atom": 8.5, "centre_eV": -2.06, "lower_mark_eV": -5.6, "upper_mark_eV": -0.4}, "C 2p": {"electrons_per_atom": 2.8, "centre_eV": -4.95, "lower_mark_eV": -9.3, "upper_mark_eV": -1.2}, "S 3p": {"electrons_per_atom": 3.7, "centre_eV": -3.88, "lower_mark_eV": -7.0, "upper_mark_eV": -0.7}, "Cl 3p": {"electrons_per_atom": 5.3, "centre_eV": -2.74, "lower_mark_eV": -5.6, "upper_mark_eV": -0.7}}, "shares_within_0.3_eV_of_the_valence_band_top_percent": {"C 2p": 41, "Pt 5d": 24, "Cl 3p": 16, "S 3p": 10, "N 2p": 6, "H 1s": 1, "the rest": 2}, "shares_within_0.3_eV_of_the_conduction_band_bottom_percent": {"C 2p": 42, "N 2p": 42, "Pt 5d": 8, "Cl 3p": 4, "the rest": 4}, "shares_of_the_highest_filled_state_percent": {"C 2p": 32, "Pt 5d": 26, "Cl 3p": 18, "S 3p": 17, "N 2p": 4, "H 1s": 1, "the rest": 3}, "shares_of_the_lowest_empty_state_percent": {"N 2p": 42, "C 2p": 40, "Pt 5d": 9, "Cl 3p": 4, "the rest": 5}}, "ground_state": {"method": "r²SCAN+rVV10", "program": "our DFT code", "energy_above_hull_meV_per_atom": 338, "magnetic_order": "none"}, "notes_on_the_results": {"notes": ["The remaining notes are on the crystal's structure and ground state.", "Its volume ends 5% smaller than in the measured structure from which it began. The calculation leaves out thermal and zero-point expansion.", "In our tests on crystals of molecules, so narrow a gap in r²SCAN+rVV10 was typically 25 to 40% narrower than HSE06's."]}, "run_times": {"this_property": ["Our DFT code, r²SCAN+rVV10 single point with density of states (58 atoms, 36 k-points, 336-point k-mesh for the density of states): 4.8 min on 16 vCPUs (Intel Xeon)."]}}